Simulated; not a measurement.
{"material": "amorphous SiO₂/largely crystalline HfO₂ with an oxide layer of 75% P and 25% Sr", "family": "dipole layers between amorphous silica and largely crystalline hafnia", "design": {"dopant": "Sr", "codopant": "P", "share": 75}, "added_cations_1e14_per_cm2": {"P": 5.44, "Sr": 1.81}, "method": "Learned potentials made this structure. NEP89 quenched the two films, and PET-MAD relaxed them, and then, with every mass set to 25 u, melted the middle of the stack at 5000 K, held it at 3200 K for 4.5 ps, cooled it to 1400 K in 9 ps and then to 100 K, and relaxed it. r²SCAN at 500 eV (PAW, Γ point, dipole correction) then relaxed it for up to 12 steps, towards 0.12 eV/Å. Atoms tagged 0 stayed where the potentials put them, and those tagged 2 moved as one body. The undoped stacks' and crystalline oxides' values were calculated beforehand in the DFT code, with the same PAW files. A threshold shift is the vacuum step of a blank, which is the same stack with a layer of HfO₂, less this stack's. In trials with P alone, no chain of bonds joined the silica to the hafnia in 3 of 16 cells. The shift of such a cell is that of two separate faces with the oxide between them, and not of a bonded gate stack.", "check_against_measurements": "This method missed its check: for six elements, differences between mean shifts were 0.32 V off, where 0.25 was allowed and predicting no change gives 0.44. That supports a large change's direction, and not its size. The other quantities are unchecked. No measured shift was compared for P. Measured with Sr alone, in other stacks: the most negative of five caps of unknown dose (Kirsch et al., Applied Physics Letters, 2008), whose shifts were 0.25 to 0.6 V in size (Sivasubramani et al., VLSI Symposium 2007).", "limits": "There is no silicon channel, gate metal or fixed charge, and the layer was put at the interface by hand. The potentials have no explicit long-range electrostatics. PET-MAD's energies favour large dipoles more than r²SCAN's do, so it probably exaggerates differences between layers. The slab's free faces can set its gap. The melt's height is fixed by an assumed volume for each oxide, which the added thickness mostly repeats.", "note": "This is one small glass. Its step scatters from glass to glass by 0.6 to 1.2 V, depending on the layer, so only the mean of many is a prediction. A state's shares are as the DFT code divides it among the atoms, and another division would give other shares.", "zero_of_the_shifts": "The blank only adds HfO₂ to HfO₂, which should shift nothing, yet its vacuum step lies 0.26 ± 0.05 V from that of the stack with no layer, for an unknown cause. So the zero of these shifts is unsure by about that much, and those from the blank were mostly more negative than the measured ones.", "threshold_shift_of_all_cells_V": {"mean": -0.526, "standard_error": 0.096, "cells": 126, "mean_from_the_stack_with_no_layer": -0.262}, "r2SCAN": {"vacuum_step_hafnia_less_silica_eV": -0.661, "slab_gap_eV": 3.941, "highest_filled_state_shares": {"O": 0.96, "Si": 0.0, "Hf": 0.04, "P": 0.0, "Sr": 0.0}, "lowest_empty_state_shares": {"O": 0.46, "Si": 0.0, "Hf": 0.54, "P": 0.0, "Sr": 0.0}, "threshold_shift_V": -1.284, "largest_force_left_eV_per_angstrom": 0.357, "dopants": {"P": {"effective_coordination_number": 3.85, "oxygen_bond_angstrom": 1.537, "share_of_its_oxygens_on_Si": 0.3, "share_of_its_oxygens_on_Hf": 0.39}, "Sr": {"effective_coordination_number": 5.84, "oxygen_bond_angstrom": 2.595, "share_of_its_oxygens_on_Si": 0.07, "share_of_its_oxygens_on_Hf": 0.57}}, "Si_O_Si_bridges": 44, "oxygens_on_one_Si": 8, "O_O_bonds": 0}, "structure_from_the_learned_potentials": {"cell_angstrom": [10.5, 10.5, 30.0], "elements": "O O O O O Si Si O Si Si Si Si O O O O O O Si O O O Si O Si Si O Si Si O O O O O O Si O O O O Si O O O O Si Si Si O O O Si Si Si O O O O O O O Si O O O Si O O Si Si O O Hf Hf O Hf Hf O Hf O O O O O Hf O O O O Hf O O Hf Hf Hf Hf Hf O Hf O O Hf Hf O O O O O O O O Hf O O Hf O Hf O O O O O Hf O O Hf O O O O O Hf O O O O Hf O Hf O O O Hf O P O P O O O Sr O Sr O O O P P O O O O O O O P P O O", "tags": "1110001010101101001111000100110001011100111010110101001111011100011100002121211222111211111221211111222121112222222222212111111221222111211212221111111111111111111111111", "positions_angstrom": [[7.318, 0.425, 9.993], [1.28, 7.814, 9.801], [1.006, 10.438, 11.602], [3.056, 2.138, 5.285], [9.836, 2.84, 7.578], [6.588, 8.017, 8.535], [6.498, 8.75, 13.39], [6.633, 6.939, 7.331], [2.809, 8.23, 9.337], [5.746, 5.693, 6.843], [6.327, 3.538, 11.37], [9.728, 3.36, 6.024], [9.389, 9.584, 10.449], [2.592, 8.565, 15.226], [7.892, 8.933, 8.38], [2.97, 1.525, 11.187], [4.562, 0.267, 6.453], [6.863, 2.815, 7.518], [5.136, 7.302, 10.982], [9.331, 1.129, 12.2], [7.049, 2.184, 11.894], [6.327, 7.252, 9.904], [1.737, 2.535, 6.119], [1.404, 1.349, 7.195], [3.181, 6.99, 6.698], [0.72, 6.269, 10.013], [0.522, 5.616, 8.527], [4.098, 9.515, 7.319], [9.952, 10.116, 11.854], [3.213, 10.046, 13.089], [2.936, 9.624, 8.471], [5.341, 8.984, 8.208], [10.031, 4.957, 6.149], [7.163, 10.057, 12.642], [1.696, 6.51, 6.297], [1.396, 1.412, 11.054], [3.906, 8.303, 10.543], [3.143, 7.32, 13.03], [3.284, 7.019, 8.333], [5.412, 4.876, 8.204], [3.83, 0.864, 12.401], [0.696, 1.666, 9.642], [8.393, 4.66, 8.957], [1.871, 3.975, 6.887], [5.429, 3.968, 12.629], [6.883, 3.196, 5.923], [3.025, 5.925, 12.168], [4.218, 3.651, 13.638], [3.531, 8.483, 6.196], [3.022, 4.632, 13.158], [0.426, 2.668, 5.163], [3.513, 8.665, 13.917], [5.512, 3.273, 8.318], [0.095, 1.511, 8.151], [9.731, 5.904, 10.733], [5.986, 7.708, 12.286], [1.754, 5.729, 11.16], [0.833, 2.531, 12.122], [6.562, 4.777, 5.794], [5.137, 0.469, 11.558], [5.135, 8.894, 14.291], [8.524, 10.145, 9.198], [9.449, 0.382, 8.053], [4.343, 6.039, 6.118], [8.344, 2.953, 5.316], [6.729, 0.653, 11.499], [5.62, 3.1, 9.957], [4.369, 5.901, 11.232], [0.892, 5.282, 6.989], [4.426, 1.811, 6.076], [4.299, 2.592, 7.499], [5.72, 2.302, 5.228], [7.368, 1.717, 24.407], [10.358, 8.154, 19.37], [2.115, 0.573, 24.826], [0.146, 4.141, 20.226], [3.868, 1.724, 24.406], [5.624, 9.956, 21.245], [7.332, 3.324, 20.511], [2.112, 5.827, 24.834], [0.365, 2.977, 22.828], [9.115, 8.267, 24.776], [1.284, 4.588, 18.625], [7.889, 10.28, 18.048], [4.532, 1.247, 20.853], [5.62, 0.573, 24.83], [5.456, 3.061, 20.911], [3.145, 2.346, 19.796], [1.577, 7.893, 20.182], [1.763, 0.903, 19.182], [7.623, 2.415, 17.177], [0.363, 5.502, 23.02], [3.863, 6.977, 24.404], [8.066, 6.864, 21.022], [9.116, 9.635, 23.297], [3.322, 8.575, 19.648], [6.821, 9.64, 19.545], [6.484, 5.681, 20.591], [3.031, 4.413, 19.444], [8.887, 4.397, 21.278], [9.113, 5.825, 24.837], [0.365, 1.72, 24.407], [5.617, 9.638, 23.301], [2.373, 1.687, 17.392], [5.615, 5.829, 24.833], [9.761, 6.336, 20.088], [2.825, 10.351, 20.618], [0.083, 10.238, 18.665], [7.368, 0.252, 23.009], [5.615, 3.015, 24.781], [9.116, 3.012, 24.789], [2.114, 9.641, 23.298], [2.112, 8.268, 24.77], [0.364, 8.228, 22.817], [7.366, 6.974, 24.406], [0.364, 0.255, 23.011], [9.115, 4.384, 23.314], [7.375, 2.975, 22.828], [5.612, 8.269, 24.776], [7.454, 7.552, 19.195], [3.866, 8.229, 22.818], [3.89, 6.279, 19.45], [9.107, 1.271, 18.484], [1.927, 4.455, 21.13], [8.952, 3.554, 18.846], [1.206, 9.147, 16.48], [7.868, 1.472, 20.122], [7.37, 8.224, 22.82], [3.864, 5.501, 23.021], [1.23, 0.512, 15.588], [3.869, 0.255, 23.014], [5.615, 4.389, 23.312], [2.117, 3.014, 24.781], [2.547, 9.516, 18.091], [0.295, 2.109, 19.856], [0.365, 7.654, 17.515], [0.364, 6.976, 24.403], [5.286, 5.966, 16.772], [5.813, 6.397, 18.773], [9.114, 0.568, 24.827], [8.758, 8.897, 20.731], [7.367, 5.501, 23.02], [2.112, 4.388, 23.31], [3.867, 2.977, 22.824], [1.246, 1.882, 16.282], [7.436, 4.776, 11.281], [8.722, 4.728, 10.366], [9.362, 3.36, 13.539], [4.641, 4.003, 15.208], [5.225, 8.411, 18.882], [5.033, 1.816, 17.094], [6.71, 4.304, 18.496], [0.378, 5.221, 15.987], [7.761, 8.224, 14.295], [5.311, 0.68, 19.118], [3.997, 2.027, 13.564], [9.788, 2.664, 12.338], [7.949, 3.856, 17.639], [8.489, 4.851, 16.691], [10.414, 2.04, 17.051], [4.019, 4.023, 17.591], [2.867, 5.682, 16.013], [9.85, 9.134, 15.43], [9.91, 6.863, 14.337], [9.753, 8.965, 12.952], [9.355, 8.237, 14.313], [4.136, 5.018, 16.385], [1.552, 3.065, 15.431], [9.407, 3.372, 10.936]]}, "structure_after_r2SCAN": {"cell_angstrom": [10.5, 10.5, 30.0], "elements": "O O O O O Si Si O Si Si Si Si O O O O O O Si O O O Si O Si Si O Si Si O O O O O O Si O O O O Si O O O O Si Si Si O O O Si Si Si O O O O O O O Si O O O Si O O Si Si O O Hf Hf O Hf Hf O Hf O O O O O Hf O O O O Hf O O Hf Hf Hf Hf Hf O Hf O O Hf Hf O O O O O O O O Hf O O Hf O Hf O O O O O Hf O O Hf O O O O O Hf O O O O Hf O Hf O O O Hf O P O P O O O Sr O Sr O O O P P O O O O O O O P P O O", "tags": "1110001010101101001111000100110001011100111010110101001111011100011100002121211222111211111221211111222121112222222222212111111221222111211212221111111111111111111111111", "positions_angstrom": [[7.341, 0.443, 9.973], [1.237, 7.848, 9.752], [0.995, 10.466, 11.625], [3.056, 2.138, 5.285], [9.836, 2.84, 7.578], [6.588, 8.017, 8.535], [6.467, 8.735, 13.36], [6.633, 6.939, 7.331], [2.784, 8.232, 9.324], [5.746, 5.693, 6.843], [6.321, 3.523, 11.341], [9.728, 3.36, 6.024], [9.394, 9.587, 10.456], [2.602, 8.534, 15.204], [7.892, 8.933, 8.38], [2.975, 1.488, 11.125], [4.562, 0.267, 6.453], [6.863, 2.815, 7.518], [5.101, 7.303, 10.955], [9.316, 1.185, 12.137], [7.007, 2.164, 11.893], [6.312, 7.258, 9.898], [1.737, 2.535, 6.119], [1.404, 1.349, 7.195], [3.181, 6.99, 6.698], [0.675, 6.308, 9.988], [0.522, 5.616, 8.527], [4.098, 9.515, 7.319], [9.94, 10.151, 11.86], [3.217, 9.975, 13.007], [2.936, 9.624, 8.471], [5.341, 8.984, 8.208], [10.031, 4.957, 6.149], [7.142, 10.044, 12.612], [1.696, 6.51, 6.297], [1.402, 1.411, 11.029], [3.869, 8.305, 10.534], [3.158, 7.262, 13.01], [3.284, 7.019, 8.333], [5.412, 4.876, 8.204], [3.836, 0.783, 12.314], [0.697, 1.648, 9.625], [8.347, 4.736, 8.874], [1.871, 3.975, 6.887], [5.405, 3.986, 12.563], [6.883, 3.196, 5.923], [3.002, 5.912, 12.097], [4.145, 3.59, 13.478], [3.531, 8.483, 6.196], [2.95, 4.529, 12.944], [0.426, 2.668, 5.163], [3.506, 8.622, 13.899], [5.512, 3.273, 8.318], [0.095, 1.511, 8.151], [9.68, 5.928, 10.684], [5.94, 7.698, 12.26], [1.705, 5.78, 11.12], [0.821, 2.593, 12.008], [6.562, 4.777, 5.794], [5.131, 0.399, 11.448], [5.121, 8.891, 14.269], [8.536, 10.139, 9.196], [9.449, 0.382, 8.053], [4.343, 6.039, 6.118], [8.344, 2.953, 5.316], [6.716, 0.635, 11.466], [5.614, 3.071, 9.94], [4.337, 5.894, 11.148], [0.892, 5.282, 6.989], [4.426, 1.811, 6.076], [4.299, 2.592, 7.499], [5.72, 2.302, 5.228], [6.894, 1.26, 23.887], [10.344, 8.309, 19.431], [1.641, 0.116, 24.306], [-0.183, 4.243, 19.682], [3.393, 1.266, 23.886], [4.988, 9.544, 20.666], [6.936, 3.332, 19.846], [1.638, 5.37, 24.314], [-0.11, 2.52, 22.308], [8.641, 7.81, 24.256], [1.11, 4.796, 18.24], [7.753, 10.231, 17.673], [4.148, 1.466, 20.533], [5.146, 0.116, 24.31], [5.107, 3.372, 20.644], [3.049, 2.567, 19.23], [1.53, 8.468, 20.378], [1.599, 1.099, 18.67], [7.615, 2.234, 16.528], [-0.112, 5.045, 22.5], [3.388, 6.52, 23.884], [7.77, 6.738, 20.497], [8.641, 9.177, 22.777], [3.37, 8.826, 19.524], [6.706, 9.786, 19.211], [6.351, 5.553, 19.717], [2.796, 4.657, 19.159], [8.485, 4.247, 20.712], [8.638, 5.368, 24.317], [-0.11, 1.263, 23.887], [5.142, 9.181, 22.781], [2.311, 1.76, 16.838], [5.14, 5.372, 24.313], [9.604, 6.39, 19.771], [2.588, 10.77, 20.172], [-0.035, 10.28, 18.258], [6.893, -0.205, 22.489], [5.14, 2.558, 24.261], [8.642, 2.554, 24.269], [1.64, 9.184, 22.778], [1.638, 7.811, 24.25], [-0.11, 7.771, 22.297], [6.891, 6.517, 23.886], [-0.11, -0.202, 22.491], [8.64, 3.927, 22.794], [6.9, 2.518, 22.308], [5.137, 7.812, 24.256], [7.162, 7.695, 18.85], [3.392, 7.772, 22.298], [3.691, 6.594, 19.164], [8.974, 1.285, 17.981], [1.559, 4.293, 20.685], [8.698, 3.634, 18.221], [1.167, 9.086, 16.461], [7.779, 1.509, 19.606], [6.896, 7.767, 22.3], [3.39, 5.044, 22.501], [1.035, 0.339, 15.285], [3.394, -0.202, 22.494], [5.141, 3.932, 22.792], [1.643, 2.557, 24.261], [2.512, 9.728, 17.888], [0.062, 2.237, 19.282], [0.538, 7.695, 17.715], [-0.111, 6.519, 23.883], [4.931, 6.18, 16.271], [5.489, 6.694, 18.203], [8.64, 0.111, 24.307], [8.499, 8.886, 20.494], [6.893, 5.044, 22.5], [1.638, 3.93, 22.79], [3.393, 2.52, 22.304], [1.153, 1.79, 15.757], [7.421, 4.765, 11.223], [8.683, 4.757, 10.283], [9.352, 3.465, 13.37], [4.464, 3.997, 15.043], [5.043, 8.663, 18.242], [4.81, 1.964, 16.873], [6.343, 3.877, 17.786], [0.063, 4.824, 15.331], [7.721, 8.163, 14.224], [5.349, 0.992, 19.016], [4.049, 1.959, 13.445], [9.783, 2.708, 12.203], [7.689, 3.702, 16.998], [8.065, 4.762, 16.038], [10.37, 2.134, 16.553], [3.782, 4.304, 17.352], [2.531, 5.599, 15.55], [9.809, 8.77, 15.469], [9.814, 6.747, 13.954], [9.723, 9.068, 13.004], [9.305, 8.117, 14.211], [3.837, 5.118, 16.034], [1.458, 2.832, 14.736], [9.373, 3.374, 10.795]]}, "run_times": ["melt and quench of 2 cells with the learned potential PET-MAD, 64 runs (169 atoms): 3,320 to 8,867 s each on 4 vCPUs (AMD EPYC).", "r²SCAN relaxation, 127 runs (169 atoms): 142 to 1,340 s each on 16 vCPUs (AMD EPYC, Intel Xeon).", "HSE06 single point, 4 runs (169 atoms): 420 to 1,516 s each on 16 vCPUs (AMD EPYC, Intel Xeon)."]}